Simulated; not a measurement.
{"formula": "Ru2PdPt9", "space_group": "P4/mmm", "property": "altermagnetism and spin splitting", "method": {"name": "r²SCAN", "program": "dft", "known_error": "Its classing of a given order agreed with a second analysis for all 137 antiferromagnets in our tests, so it is as sure as the calculated order and structure."}, "notes": ["In the calculated order, spins are opposed in half of the Ru–Ru pairs at 3.92 Å and in all at 3.98 Å. The real crystal's pattern can be another.", "The values leave out spin–orbit coupling.", "The remaining notes are on the crystal's structure and ground state.", "The magnetic orders were compared without spin–orbit coupling, which is strong on Ru, and can change which is lowest.", "r²SCAN can give a metal moments that are too large, or that the real one lacks, and can choose the wrong order."], "values": {"is_altermagnet": false, "largest_spin_moment_within_a_sphere_μB": 1.92}, "structure": {"cell": {"a": 3.924, "c": 11.774}, "sites": [["Ru", "2g", 0, 0, 0.3311], ["Pd", "1a", 0, 0, 0], ["Pt", "1c", 0.5, 0.5, 0], ["Pt", "2e", 0, 0.5, 0.5], ["Pt", "2h", 0.5, 0.5, 0.3349], ["Pt", "4i", 0, 0.5, 0.1697]], "relaxed_in": "r²SCAN", "starting_structure": "a calculated one from the Alexandria database"}, "ground_state": {"method": "r²SCAN", "program": "dft", "energy_above_hull_meV_per_atom": 27, "magnetic_order": "antiferromagnetic"}, "notes_on_the_results": {"notes": ["It isn't an altermagnet, since a translation takes one spin's atoms to the other's, which makes the two spins' bands the same at every k-point. None of the orders that were searched is one."]}}